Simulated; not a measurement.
{"formula": "NaNO2", "space_group": "Imm2", "property": "elastic stiffness", "method": {"name": "r²SCAN, from the stresses under strains of about 1% with the atoms relaxed, at 0 K", "program": "dft", "known_error": "In our tests of r²SCAN on semiconductors and insulators without moments, the bulk modulus was typically 6% from the measured one (167 crystals), and the shear modulus 4%, mostly too high (57)."}, "notes": ["The constants are the independent ones, in Voigt's notation, with x along a and y in the plane of a and b.", "The first three moduli are a polycrystal's, as Hill's means of Reuss's and Voigt's bounds, and they give the sound speeds and the Debye temperature. The hydrostatic bulk modulus is a single crystal's, in the limit of zero pressure. The minimum conductivity is Cahill's estimate of what vibrations alone would carry in the same solid fully disordered, at high temperature, and isn't the crystal's.", "An elastically stable crystal can still have unstable vibrations.", "The remaining notes are on the crystal's structure and ground state.", "The gap in r²SCAN is typically 20 to 30% too narrow, by our tests."], "caution": "Some of these results are doubtful; see the notes after them.", "structure": {"cell": {"a": 3.489, "b": 5.388, "c": 5.515}, "sites": [["Na", "2a", 0, 0, 0], ["N", "2a", 0, 0, 0.464], ["O", "4d", 0, 0.196, 0.5876]], "relaxed_in": "r²SCAN", "starting_structure": "a measured one from the Crystallography Open Database"}, "values": {"bulk_modulus_GPa": 30.4, "shear_modulus_GPa": 13.0, "young_modulus_GPa": 34.1, "poisson_ratio": 0.31, "elastically_stable": true, "elastic_constants_GPa": {"C11": 37.2, "C12": 24.4, "C13": 11.7, "C22": 79.2, "C23": 15.0, "C33": 71.4, "C44": 15.1, "C55": 5.3, "C66": 9.9}, "density_g_per_cm3": 2.21, "hydrostatic_bulk_modulus_GPa": 28.6, "bulk_modulus_bounds_GPa": [28.6, 32.2], "shear_modulus_bounds_GPa": [10.8, 15.2], "universal_anisotropy_index": 2.2, "bulk_over_shear_modulus": 2.34, "young_moduli_along_x_y_z_GPa": [29.0, 62.4, 66.9], "linear_compressibilities_along_x_y_z_per_TPa": [21.0, 4.33, 9.65], "longitudinal_sound_speed_km_per_s": 4.65, "transverse_sound_speed_km_per_s": 2.42, "mean_sound_speed_km_per_s": 2.71, "debye_temperature_K": 344, "minimum_lattice_thermal_conductivity_W_per_m_K": 0.96}, "measured": ["The measured bulk modulus is 21.9 GPa, by x-ray diffraction under pressure, on a single crystal (Hazen and Finger, Journal of Applied Physics, 1979).", "The measured Debye temperature is 302 K, from the heat capacity, on a single crystal (Lawless, Physical Review B, 1982).", "A bulk modulus that is fitted to volumes under pressure depends on how fast the fit lets it rise with pressure, and can be off by several per cent. At room temperature it also tends to lie below its value at 0 K.", "Measured: bulk modulus 21.9 GPa (single crystal, diamond-anvil single-crystal XRD).", "Measured: density 2.168 g/cm³ (given as specific gravity).", "Measured: density 2.168 g/cm³ (β, 298 K).", "Measured: density 2.144 g/cm³ (293 K)."], "ground_state": {"method": "r²SCAN", "program": "dft", "energy_above_hull_meV_per_atom": 29, "magnetic_order": "none"}, "notes_on_the_results": {"notes": ["The crystal is so anisotropic that its polycrystal's shear modulus, and what follows from that, is only a rough guide."]}, "run_times": {"this_property": ["r²SCAN relaxation in a fixed cell for the elastic constants, 7 runs (4 atoms, 384 k-points): from 10 s (1 step) to 19 s (5 steps) on 4 vCPUs (AMD EPYC), summing to 2.0 min."]}}